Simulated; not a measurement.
{"formula": "Ca2CoReO6", "space_group": "P2_1/c", "property": "Bader charges", "method": {"name": "r²SCAN+U (U = 2.3 eV on Co), with Bader's analysis of the density", "program": "our DFT code", "known_error": "In our tests on over 100 crystals, our DFT code's and VASP's mean charges of an element differed by 0.01 e in the median, and by about 0.3 e at most, in perchlorates, where our DFT code's match a calculation with all the electrons."}, "notes": ["A Bader charge is not an oxidation state: in a salt it's usually smaller, and in an alloy it also counts how the atoms share the space.", "Our own script averages the atoms' charges, and gives any maximum of the density on a bond between two like atoms of a non-metal or metalloid to those atoms.", "The values leave out spin–orbit coupling.", "The remaining notes are on the crystal's structure and ground state.", "The magnetic orders were compared without spin–orbit coupling, which is strong on Re, and can change which is lowest.", "r²SCAN+U can choose the wrong magnetic order, or give one to a crystal that really has none."], "caution": "The crystal's structure or ground state is in some doubt; see the notes after the results.", "structure": {"cell": {"a": 5.348, "b": 5.614, "c": 9.379, "beta": 124.89}, "sites": [["Ca", "4e", 0.2372, 0.0585, 0.7494], ["Co", "2a", 0, 0, 0], ["Re", "2d", 0.5, 0, 0.5], ["O", "4e", 0.1729, 0.1859, 0.4581], ["O", "4e", 0.2601, 0.7125, 0.4469], ["O", "4e", 0.3497, 0.0337, 0.2577]], "relaxed_in": "r²SCAN+U (U = 2.3 eV on Co)", "starting_structure": "a calculated one from the Open Quantum Materials Database"}, "values": {"mean_charges_e": {"Ca": 1.61, "Co": 1.43, "Re": 2.81, "O": -1.24}, "mean_basin_volumes_Å3": {"Ca": 11.3, "Co": 9.0, "Re": 9.2, "O": 12.5}}, "ground_state": {"method": "r²SCAN+U", "program": "our DFT code", "energy_above_hull_meV_per_atom": 0, "magnetic_order": "ferrimagnetic"}, "notes_on_the_results": {"notes": ["The remaining notes are on the crystal's structure and ground state.", "The lowest calculated mixture of competing phases rests on the fitted energy of Co, with which that metal's compounds are usually off by 0.1 eV for each of its atoms, and seldom by over 0.3. Alloys and other metal-rich compounds of Co are left out in r²SCAN+U, and one of them might lower the mixture.", "The crystal has moments on Re, which has no U, and in our tests on such compounds so narrow a gap in r²SCAN+U was typically a seventh of HSE06's."]}, "run_times": {"this_property": ["Our DFT code, r²SCAN+U single point with Bader charges (20 atoms, 448 k-points, spin-polarised): 2.1 min on 16 vCPUs (AMD EPYC)."]}}